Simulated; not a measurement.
{"material": "amorphous Y₀.₉Ge₀.₁O₁.₅₅ on GaN", "family": "amorphous insulators on GaN and silicon carbide", "design": {"channel": "GaN", "host": "Y", "guest": "Ge", "share": 0.1, "nitrogen": 0}, "what": "band alignment of amorphous Y₀.₉Ge₀.₁O₁.₅₅ on GaN(0001)", "method": "The line-up is the mean of 10 stacks in r²SCAN, and the insulator's edges are the median of 6 vibrating cells in dielectric-dependent PBE0. All were quenched with the learned potential PET-MAD. The channel's edges are HSE06's, with spin–orbit coupling. The code is our DFT code, but for the channel's lattice and spin–orbit shift and the permittivity, which are VASP's. The interfaces are abrupt, with no interlayer. A stack has a gap if r²SCAN gives it over 0.3 eV at its one k-point. The others are averaged in, and the barriers are unsound if they are the majority. The optical permittivity is from r²SCAN in VASP.", "check_against_measurements": {"summary": "Barriers for holes were compared with 18 photoemission values from three groups, mostly of simple oxides on GaN. A change of insulator within one group's values was 0.63 eV off, against 1.03 eV for predicting no change, but among the metal oxides alone it was hardly better than predicting no change. Barriers for electrons failed the same check (1.6 eV off, no better than no change), and oxynitrides, the interface's own dipole and the other properties are unchecked.", "properties": {"barrier for holes": {"bar": "missed, with an error in a change of 0.63 eV, where 0.5 was allowed and predicting no change gives 1.03", "least_change_taken_as_resolved": "0.65 eV"}}, "failed": {"barrier for electrons": "an error in a change of 1.63 eV, against a bar of 0.50 and 1.60 for predicting no change"}}, "known_limit": "Against 12 measured cases on GaN and SiC, ten of this method's conduction edges were within about 0.8 eV, as often high as low. MgO's was about 3 eV too low, and that of an oxide of Al and Ti 1.5 eV too high. So a change in the barrier for electrons between insulators was no better than predicting none.", "caveats": ["By our own rule, a cell is partly crystallised if its cations' strongest Bragg peak is over half a perfect crystal's. Glassy ones have 0.15 to 0.4 of it, and some lie between.", "The hybrid's gaps of these glasses can miss those of real films by about 2 eV either way. Silica's is 9.9 eV against a measured 8.9 (Afanas'ev and Stesmans, 2000), and MgO's barriers on GaN are 2.3 eV for holes and 0.1 for electrons, against a measured 1.2 and 2.8 (Supardan and colleagues, 2019)."], "percent_of_stacks_with_a_gap": 100.0, "channel_gap_ev": 3.154, "values": {"electron_barrier_ev": 1.238, "hole_barrier_ev": 1.276, "insulator_gap_ev": 5.668, "density_g_cm3": 4.911, "optical_permittivity": 3.689}, "standard_errors_of_sampling": {"electron_barrier_ev": 0.079, "hole_barrier_ev": 0.089, "insulator_gap_ev": 0.062, "density_g_cm3": 0.02, "optical_permittivity": 0.014}, "partly_crystallised_but_counted_with_the_rest": {"stacks": "3 of 10", "cells_of_the_glass": "0 of 6"}, "definitions": "The barrier for holes is the channel's valence edge less the insulator's, and that for electrons is the insulator's conduction edge less the channel's. By our own rule, the glass's valence edge passes over one filled level for every 20 anions, which in oxides usually puts it 0.2 to 0.7 eV under the highest, and with nitrogen can put it further. Its conduction edge passes over up to as many empty levels that are spread over fewer than ten atoms.", "run_times": ["r²SCAN and HSE06 on the channel's crystal in our DFT code (4 atoms): 11 s on 16 vCPUs (Intel Xeon).", "melt, quench and vibrations of the glass with PET-MAD, 6 runs (102 atoms): 1,871 to 2,414 s each on 4 vCPUs (AMD EPYC).", "r²SCAN relaxation of the glass in our DFT code, 6 runs (102 atoms): 98 to 624 s each on 16 vCPUs (AMD EPYC, Intel Xeon).", "levels of the glass in our DFT code, once with HSE06 and twice with dielectric-dependent PBE0, 6 runs (102 atoms): 243 to 531 s each on 16 vCPUs (AMD EPYC, Intel Xeon).", "melt and quench of the insulator on the channel with PET-MAD, 10 runs (279 atoms): 704 to 1,268 s each on 16 vCPUs (AMD EPYC, Intel Xeon).", "r²SCAN relaxation of the stack in our DFT code, 10 runs (369 atoms): 360 to 1,029 s each on 16 vCPUs (Intel Xeon)."]}